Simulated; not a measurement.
{"formula": "Nd2CuO4", "space_group": "I4/mmm", "property": "the optical frequencies, with the atoms that move in each", "method": {"name": "lattice dynamics at Γ, starting from the crystal as relaxed in PBE", "program": "our DFT code", "run_in": "PBE", "as_run": ["Our DFT code calculated the vibrations at Γ by perturbation theory in PBE, for the relaxed crystal."], "in_general": "The harmonic frequencies at the zone centre of the primitive cell are calculated in the ground state's own method and magnetic order, for a metal or an insulator. They leave out the longitudinal shift, anharmonicity and the rest of the zone, so they can't show that a crystal is stable. Against 15 or more crystals' measurements, r²SCAN's and HSE06's highest frequency was typically 2 or 3% off, more if soft. Our DFT code gives the force constants, or VASP the forces on displaced atoms, from which our own scripts take them. The scripts impose the crystal's symmetry and the acoustic sum rule, and find the modes.", "caveats": ["Our PAW files hold the 4f electrons of Nd in the core, as those of a trivalent ion, so its 4f moments and levels are left out unless a method treats that shell by name."]}, "notes": ["Our DFT code calculated the vibrations at Γ by perturbation theory in PBE, for the relaxed crystal."], "values": {"lowest_optical_vibration_at_Γ_in_cm⁻¹": 107, "highest_vibration_at_Γ_without_the_longitudinal_shift_in_cm⁻¹": 492}, "structure": {"cell": {"a": 3.977, "c": 12.378}, "sites": [["Nd", "4e", 0, 0, 0.35], ["Cu", "2a", 0, 0, 0], ["O", "4c", 0, 0.5, 0], ["O", "4d", 0, 0.5, 0.25]], "relaxed_in": "PBE", "starting_structure": "a measured one from the Crystallography Open Database"}, "notes_on_the_results": {"notes": ["Optical vibrations at Γ in cm⁻¹, each with the element that has the largest share of its kinetic energy: 107 (×2, 49% Cu), 117 (×2, 99% Nd), 119 (79% Cu), 219 (100% Nd), 235 (100% O), 235 (86% O), 250 (×2, 77% O), 334 (100% O), 345 (×2, 90% O), 462 (×2, 89% O), 486 (97% O), 492 (×2, 99% O).", "Each element's frequency in cm⁻¹, if one of its atoms moved in every primitive cell, all in step, with the other atoms held, as a root mean square over sites and directions: Nd 141, Cu 188 and O 368. That leaves out the forces between an atom and its own copies, the nearest 4.0 Å away, so an atom that moved alone could be far faster. The root mean square of all the frequencies at Γ, with the three acoustic ones as zero, is 296 cm⁻¹."]}, "run_times": {"this_calculation": ["Our DFT code, PBE DFPT Γ-point phonons with their ground state (7 atoms, 972 k-points): 64 s on 16 vCPUs (Intel Xeon)."]}}